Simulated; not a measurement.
{"formula": "Ru4Al3B2", "space_group": "P4/mmm", "property": "dilute substitutional solute", "of": {"solute": "O", "on_the_site_of": "B"}, "method": {"name": "r²SCAN supercell, relaxed in a fixed cell and corrected for its strain", "program": "dft", "known_error": "In pure non-magnetic metals, plain r²SCAN missed 22 measured heats of solution by 0.13 eV on average and up to 0.5, 32 changes of volume by 0.6 Å³ and up to 3.8, with transition metals' the worst, and 18 bindings with a vacancy by 0.07 eV and up to 0.2, and all three heats at saturation were 0.3 to 0.7 eV too high; no compound was checked."}, "notes": ["One atom of O took the place of one of B in a supercell of 72 atoms that repeats every 10.3 Å, and the atoms were relaxed in the fixed cell."], "values": {"replaces": "B", "heat_of_solution_from_its_element_eV": 0.25, "chemical_potential_of_the_replaced_atom_for_that_heat_from_its_element_eV": -0.75, "heat_of_solution_at_saturation_eV": 4.81, "change_of_volume_Å3_per_solute_atom": 5.3}, "structure": {"cell": {"a": 8.484, "c": 2.926}, "sites": [["Ru", "4j", 0.3239, 0.3239, 0], ["Ru", "4l", 0.2551, 0, 0], ["Al", "1b", 0, 0, 0.5], ["Al", "1d", 0.5, 0.5, 0.5], ["Al", "4o", 0.1536, 0.5, 0.5], ["B", "4k", 0.1942, 0.1942, 0.5]], "relaxed_in": "r²SCAN", "starting_structure": "a calculated one from the Materials Project"}, "ground_state": {"method": "r²SCAN", "program": "dft", "energy_above_hull_meV_per_atom": 0, "magnetic_order": "none"}, "notes_on_the_results": {"notes": ["Its heat of solution on B is 0.25 eV, counted from O₂ molecules. That is for the growth of the host that favours the solute most, with a chemical potential, counted from the element at 0 K, of −0.75 eV for B, in equilibrium with elemental Ru and solid RuAl from the Materials Project. At saturation the heat on B is 4.81 eV, with chemical potentials, counted from the elements at 0 K, of −4.56 eV for O and −0.75 eV for B, in equilibrium with elemental Ru, solid RuAl from the Materials Project and solid Al₂O₃ from the Materials Project. The higher the heat at saturation, the less dissolves there. The other elements' sites weren't calculated, and may be cheaper.", "Relaxing moves the nearest atoms: 6 Ru by 0.02 Å outwards on average; 1 Al by 0.04 Å inwards. The O ends 1.35 Å off the site, and as nearest neighbours has 1 Al at 1.75 Å and 2 Ru at 2.08 Å. By the cell's stress and the host's bulk modulus, each atom of O would swell the crystal by 5.3 Å³, or 45% of a mean atom's volume. For the fixed cell's strain, 0.02 eV has been taken off its energy there. This state has no moments, and no run started with one on the solute.", "No site between the atoms was calculated. The cell was relaxed again after the O had been pushed 0.3 Å off its place, so that no symmetry could hold it. That lowered the cell's energy by 1.18 eV for the lone O on B, and the results above are for that form. A lower form may still have been missed. Zero-point motion and the entropy of vibrations are left out."]}, "run_times": {"this_property": ["Choice of a supercell: 2 s on 16 vCPUs (AMD EPYC).", "r²SCAN single point, 7 runs: from 11 s (18 atoms, 768 k-points) to 4.2 min (72 atoms, 192 k-points) on 16 vCPUs (AMD EPYC), summing to 9.4 min.", "r²SCAN relaxation in a fixed cell, 4 runs (72 atoms, 3×3×3 k-mesh): from 38 s (4 steps) to 3.6 min (18 steps) on 16 vCPUs (AMD EPYC), summing to 6.4 min.", "Together these used 4.2 vCPU-hours.", "Its runs, timed or not, include those on the perfect crystal, but not any shared ones behind its elements' energies and its competing phases."]}}